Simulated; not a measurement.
{"formula": "La6FeIn2", "space_group": "I4/mmm", "property": "Mössbauer parameters", "of": {"nucleus": "57Fe"}, "method": {"name": "r²SCAN", "program": "dft", "known_error": "In our tests its isomer shifts missed 37 measured ones by 0.07 mm/s on average, and its splittings were typically a quarter off, but far more in FeSi, FeP and FeSe and where d orbitals are nearly degenerate."}, "notes": ["The parameters are for atoms at rest. Velocities are for the γ ray of 14.41 keV. The splitting has the sign of eQVzz, for the excited level's tabulated quadrupole moment Q of +160 mb (Stone, IAEA, INDC(NDS)-0833, 2021).", "The isomer shift is against α-iron, at room temperature, from the density at the nucleus by a straight line that is fitted to the measured shifts of 37 sites.", "Spin–orbit coupling is left out, which can move the gradients at and beside In. In our tests it moved some heavy elements' by next to nothing, and Bi's in Bi₂Se₃ by over half.", "The remaining notes are on the crystal's structure and ground state.", "r²SCAN puts the magnetic metals Cr, Fe and Co too low in energy beside many of their compounds, so one that has been made can seem unstable, most of all where that element is among its competing phases."], "structure": {"cell": {"a": 7.333, "c": 10.588}, "sites": [["La", "4e", 0, 0, 0.2674], ["La", "8h", 0.2418, 0.2418, 0], ["Fe", "2a", 0, 0, 0], ["In", "4d", 0, 0.5, 0.25]], "relaxed_in": "r²SCAN", "starting_structure": "a calculated one from the Alexandria database"}, "values": {"sites": {"Fe": {"isomer_shift_mm_per_s": -0.65, "quadrupole_splitting_mm_per_s": -1.88, "Vzz_1e21_V_per_m2": -11.3, "asymmetry": 0, "Vzz_axis": "along c"}}}, "ground_state": {"method": "r²SCAN", "program": "dft", "energy_above_hull_meV_per_atom": 54, "magnetic_order": "none"}, "notes_on_the_results": {"notes": ["By Löwdin's projections, Fe's d orbitals hold 7.04 electrons, and dxy + dx²−y² − (dxz + dyz)/2 − dz² is −0.01, with z along the axis of Vzz. These counts move charge from anions to cations, so they compare only between sites with like neighbours, and to about 0.03 electron. A positive imbalance makes Vzz more positive, but uneven p orbitals, which aren't counted, often outweigh it.", "The remaining notes are on the crystal's structure and ground state.", "The crystal's relaxation began in space group C2/m with 9 atoms in the primitive cell, and ended within 0.03 Å of the higher symmetry of space group I4/mmm."]}, "run_times": {"this_property": ["r²SCAN single point with electric field gradients, 2 runs (9 atoms): 12 s (9×9×9 k-mesh) and 19 s (11×11×11 k-mesh) on 16 vCPUs (AMD EPYC).", "r²SCAN single point (9 atoms, 7×7×7 k-mesh): 33 s on 4 vCPUs (AMD EPYC).", "Together these used 10 vCPU-minutes."]}}